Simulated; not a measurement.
{"formula": "GeOF2", "space_group": "C2/m", "property": "electric field gradients and quadrupole couplings", "method": {"name": "r²SCAN+rVV10", "program": "dft", "known_error": "In our tests on 74 crystals, 83 quadrupole couplings of various elements lay typically 10% from the measured ones, and within 25% four times in five, though small ones can be far off."}, "notes": ["The gradients are for atoms at rest. Vzz is the tensor's principal value of largest size. A coupling is the size of eQVzz/h, for the isotope's tabulated quadrupole moment Q (Stone, IAEA, INDC(NDS)-0833, 2021). A site's number counts its element's sites in the structure's order.", "The remaining notes are on the crystal's structure and ground state.", "The gap of a halide in r²SCAN+rVV10 is typically 25 to 35% too narrow, by our tests."], "caution": "Some of these results are doubtful; see the notes after them.", "structure": {"cell": {"a": 10.483, "b": 2.987, "c": 7.749, "beta": 121.35}, "sites": [["Ge", "4i", 0.0106, 0, 0.2531], ["O", "4i", 0.4116, 0, 0.1849], ["F", "4i", 0.1315, 0, 0.5106], ["F", "4i", 0.131, 0, 0.1653]], "relaxed_in": "r²SCAN+rVV10", "starting_structure": "a calculated one from the Open Quantum Materials Database"}, "values": {"sites": {"Ge": {"Vzz_1e21_V_per_m2": -8.86, "asymmetry": 0.05, "isotope": "73Ge", "quadrupole_coupling_size_MHz": 42.0, "highest_NQR_line_MHz": 7.0}, "O": {"Vzz_1e21_V_per_m2": 13.1, "asymmetry": 0.84, "Vzz_axis": "along b", "isotope": "17O", "quadrupole_coupling_size_MHz": 8.12, "highest_NQR_line_MHz": 2.2}, "F1": {"Vzz_1e21_V_per_m2": 16.0, "asymmetry": 0.05}, "F2": {"Vzz_1e21_V_per_m2": 16.2, "asymmetry": 0.01}}}, "ground_state": {"method": "r²SCAN+rVV10", "program": "dft", "energy_above_hull_meV_per_atom": 78, "magnetic_order": "none"}, "notes_on_the_results": {"notes": ["By Löwdin's projections, O's p orbital along the axis of Vzz holds 1.47 electrons, and the two across it 1.77 each on average. These counts move charge from anions to cations, so they compare only between sites with like neighbours, and to about 0.03 electron. In our tests such counts followed large changes of a gradient, but not always those of about 10%.", "Where the asymmetry is near 1, Vzz's sign and axis say little.", "The remaining notes are on the crystal's structure and ground state.", "The crystal's relaxation moved far from the starting structure.", "Another structure of this formula, one from our own calculations in space group P2_1/c, whose strongest bonds, judged by their lengths, form layers, lies 68 meV per atom below the crystal."]}, "run_times": {"this_property": ["r²SCAN+rVV10 single point with electric field gradients (8 atoms, 400 k-points): 21 s on 4 vCPUs (Intel Xeon).", "r²SCAN+rVV10 single point (8 atoms, 400 k-points): 16 s on 4 vCPUs (AMD EPYC).", "Together these used 2.5 vCPU-minutes."]}}